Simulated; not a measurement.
{"property": "binding of a point defect to a dislocation", "host": "GaN", "host_structure": "wurtzite", "dislocation": "threading screw (c-type) dislocation", "burgers_vector": "[0001], 5.18 Å long", "line": "[0001]", "form": "a bonding that the learned potential proposed", "defect": "Cd in place of Ga", "series": ["Substitutes for Ga, and its vacancy, at the threading screw (c-type) dislocation in GaN, by defect", "Cd in place of Ga at the dislocations of GaN, by dislocation"], "definition": "The defect's energy in the perfect crystal less that at its best place found at the core, each over the same cell without it, so that a positive value means attraction. The defect is defined by the atoms added and removed, and may take any shape. The main value has the Fermi level at the middle of each method's own gap, and on each side the charge that HSE06 makes stable there, among those found. The cores' own bands keep their filling.", "cell": "A periodic cell of 672 atoms, 10.4 Å long along the line, has two straight dislocations of opposite sign. Each lies 18 Å from the nearest other, and the cell was strained to cancel its mean stress, except along the line. One dislocation takes the defect.", "method": "Plane-wave PAW DFT in our DFT code, at 0 K, with no vibrations or spin–orbit coupling. Every run has a cutoff of 330 eV (the middle of its fade, and below the program's default for many elements) and Gaussian smearing of 0.01 eV. r²SCAN relaxed the structures, at its own lattice. The values in HSE06 and a dielectric-dependent r²SCAN hybrid (18.4% exact exchange, which is 1/ε∞ in r²SCAN) are single points on those. Each supercell's energy follows our DFT code's search for lower electronic states, magnetic ones included. The reference is a perfect supercell of 672 atoms with the same length along the line. Forces are under 0.02 eV/Å, at the k-point (¼, ¼, ¼). Charged cells have Kumagai and Oba's correction, with r²SCAN's static permittivity (a mean of 9.9), and the two cells are aligned by the potential at the atoms farthest from the cores. A charge counts only where our own test finds its carriers bound to the defect, and not spread through the cell or along a core. A carrier that only a hybrid's own relaxation would trap is missed.", "search": "At the core the learned potential PET-MAD made 62 relaxations, from unlike sites and from random leaps. At each charge of the main search another learned potential relaxed 42 starts. DFT relaxed 24 structures: the lowest of those and some sites picked for their strain or bonding, and at other charges its own lowest and some with a bond opened. The perfect crystal was searched likewise, with 6 in DFT.", "known_errors": "This kind of calculation missed its small check against measurements. In Si, r²SCAN binds neutral O 44% and neutral B 90% more strongly than measured, and neutral Au 53% more weakly, though measurements average over sites. A weaker check of sites, mostly against images of nitride alloys, passed with 9 of 10: in eight cases in GaN, AlN and diamond (four from one experiment) r²SCAN puts the solute on the observed side of the core, as its size alone would, and in GaN it picks the dislocation that gathers more Al, but not the one that gathers more Mg. Binding energies in other hosts, and the charge levels, are unchecked. In 15 repeats, a cell with 1.8 times the atoms changed r²SCAN's binding by 0.025 eV (3%) on average, and by up to 0.08 eV (20%) for a charged dopant in GaAs. In 5, a longer line changed it by 0.016 eV (1%) on average. In 29 random cases, two searches from different seeds, one twice as wide and neither with exchanges of atoms, gave main values within 0.05 eV in 25. For a vacancy and an interstitial in SiC they differed by 0.6 and 0.7 eV (19 and 66%). In 6 cases the energy at some charge differed by over 0.1 eV, so the other charges and the levels are less sure. On 67 bindings in 14 semiconductors, r²SCAN in VASP differed by 0.024 eV (2%) on average, and at most by 0.18 eV (43%), for Cu in InP. That leaves out five in which VASP ended in another spin state, and those in which it gave no value. In 58 tests of r²SCAN, PBEsol and RPBE on small cells, these settings gave forces within 0.5% of those at 600 eV with the default cores.", "charge": {"at_the_core": 0, "in_the_perfect_crystal": -1}, "binding_energy_eV": {"r²SCAN": 1.39, "HSE06": 1.36, "dielectric-dependent r²SCAN hybrid": 1.41}, "agreement": "All find attraction. They span 0.05 eV, or 4% of their mean size.", "by_charge": {"+3": {"r²SCAN at the core": "leaves holes in a band", "r²SCAN in the perfect crystal": "leaves holes in a band"}, "+2": {"r²SCAN at the core": "leaves holes in a band", "r²SCAN in the perfect crystal": "not calculated"}, "+1": {"r²SCAN at the core": "3 N + 1 Ga at 2.09–2.53 Å, 0.0 μB", "r²SCAN in the perfect crystal": "4 N at 2.16–2.18 Å, 2.0 μB", "binding_eV": {"r²SCAN": 3.38, "HSE06": 4.16}}, "0": {"r²SCAN at the core": "4 N + 2 Ga at 2.20–2.67 Å, 1.0 μB", "r²SCAN in the perfect crystal": "4 N at 2.16–2.20 Å, 1.0 μB", "binding_eV": {"r²SCAN": 2.36, "HSE06": 2.56}}, "−1": {"r²SCAN at the core": "4 N + 2 Ga at 2.21–2.66 Å, 0.0 μB", "r²SCAN in the perfect crystal": "4 N at 2.18 Å, 0.0 μB", "binding_eV": {"r²SCAN": 1.33, "HSE06": 1.3}}}, "charge_levels": {"about": "Transitions between the charges that count, in eV above the perfect crystal's valence edge, so with no shallow, hydrogen-like ones. HSE06 has only the charges that r²SCAN makes stable, or nearly so, in or near its gap, at the core or in the crystal. The core's are given only within the window in which the clean core stays neutral, as judged by the clean array's bands and by opening a bond to trap two carriers, with like trials of one.", "r²SCAN": {"crystal's_gap": 2.37, "in_the_perfect_crystal": {"0/−1": 0.22}, "window": [1.02, 2.25], "at_the_core": {"0/−1": 1.24}, "binding_eV_with_the_Fermi_level_at_the_window's_ends": [1.56, 1.33]}, "HSE06": {"crystal's_gap": 3.21, "in_the_perfect_crystal": {"0/−1": 0.4}, "window": [1.36, 3.07], "at_the_core": {"+1/0": 1.59, "0/−1": 1.67}, "binding_eV_with_the_Fermi_level_at_the_window's_ends": [1.84, 1.3]}}, "by_place": {"about": "r²SCAN's binding at each unlike place that it relaxed, with the charge −1 there and in the perfect crystal.", "columns": ["x from the core's middle (Å)", "y", "the clean site's volume (% over the crystal's)", "nearest atoms", "binding (eV)"], "rows": [[1.8, 1.8, 2.4, "4 N + 2 Ga at 2.21–2.66 Å", 1.33], [0.3, 2.9, 0.9, "4 N + 2 Ga at 2.19–2.67 Å", 1.04], [0.2, -2.3, 4.3, "4 N at 2.17–2.29 Å", 0.87], [1.9, 0.3, -2.9, "4 N + 2 Ga at 2.13–2.58 Å", 0.52], [0.3, -1.0, 9.0, "3 N + 2 Ga at 2.13–2.59 Å", -0.01], [-10.8, -8.9, 0.0, "4 N at 2.18–2.19 Å", -0.02, "between the dislocations"], [1.9, -3.5, -3.5, "4 N at 2.14–2.20 Å", -0.3]]}, "structures_in_r²SCAN": {"about": "Of the main states. Atoms are given in Å from the guest, with z along the line, and at the core y normal to {1-100}. The crystal's nearest neighbours are 1.95 Å apart. A Löwdin charge depends on its basis, and suits only a comparison of the two places.", "clean_core": {"period_ang": 5.18, "in_5.18_ang_of_line": {"rings_of_3_4_5_or_7_atoms": {"4": 2, "7": 12}, "atoms_without_their_four_usual_neighbours": {"Ga bonded to 1 Ga and 3 N": 2, "N bonded to 3 Ga and 1 N": 2}}, "shortest_and_longest_bonds_ang": {"Ga–N": [1.88, 2.18], "Ga–Ga": [2.25, 2.25], "N–N": [1.48, 1.48]}, "least_and_greatest_bond_angle_deg": [73, 135]}, "at_the_core": {"ang_from_the_core's_middle": 2.6, "clean_site's_Voronoi_volume_percent_over_the_crystal's": 2.4, "clean_site's_neighbours": {"N": 4}, "electron's_potential_energy_at_the_clean_site_over_the_far_atoms'_eV": -0.43, "nearest_atoms": "4 N + 2 Ga at 2.20–2.67 Å", "ang_off_its_site": 0.25, "host_atoms_that_moved_over_0.3_bonds": 0, "Lowdin_charge_e": 1.55, "moment_added_to_the_cell_muB": 1.0, "atoms": ["Cd 0.00 0.00 0.00", "N 1.71 1.27 -0.54", "N 0.06 -1.90 -1.18", "N -1.84 1.27 0.25", "N -0.08 0.46 2.34", "Ga 0.11 -1.40 2.23", "Ga -1.68 1.23 -1.67", "N 0.04 0.33 -3.01", "Ga 1.68 -2.61 -0.63", "N 1.59 -2.37 1.36", "Ga 1.67 1.18 -2.46", "Ga 3.24 0.25 -0.12", "N -1.79 -2.29 1.60", "Ga 1.61 1.20 2.74", "Ga 1.64 2.99 0.35", "Ga 0.15 -1.56 -3.06", "Ga -3.14 0.31 1.37"]}, "in_the_perfect_crystal": {"nearest_atoms": "4 N at 2.18 Å", "ang_off_its_site": 0.01, "host_atoms_that_moved_over_0.3_bonds": 0, "Lowdin_charge_e": 1.54, "moment_added_to_the_cell_muB": 0.0, "charge_correction_eV": 0.06, "atoms": ["Cd 0.00 0.00 0.00", "N 0.00 0.00 2.18", "N 1.79 -1.03 -0.72", "N 0.00 2.06 -0.72", "N -1.79 -1.03 -0.72", "Ga 0.00 1.86 -2.61", "Ga -1.61 -0.93 -2.61", "Ga 1.61 -0.93 -2.61", "Ga 1.60 -0.92 2.62", "Ga 0.00 1.84 2.62", "Ga -1.60 -0.92 2.62", "Ga 1.59 2.79 -0.01", "Ga -1.59 2.79 -0.01", "Ga -3.21 -0.02 -0.01", "Ga 3.21 -0.02 -0.01", "Ga 1.62 -2.77 -0.01", "Ga -1.62 -2.78 -0.01", "N 0.00 0.00 -3.22"]}}, "run_times": ["r²SCAN relaxation of the host alone in the dipole's cell, with a search for lower electronic states, in our DFT code (672 atoms): 733 s on 32 vCPUs (AMD EPYC).", "a search of a defect's sites and shapes, with the learned potential PET-MAD, 2 runs (672 atoms): 169 to 226 s each on 16 vCPUs (AMD EPYC, Intel Xeon).", "r²SCAN relaxation of the defect in the dipole's cell, with a search for lower electronic states, in our DFT code, 24 runs (672 atoms): 39 to 525 s each on one H100.", "relaxations with a learned potential, and not DFT, 9 runs (672 atoms): 6 to 12 s each on one shared H100.", "HSE06 single point of the defect in the dipole's cell, with a search for lower electronic states, in our DFT code, 3 runs (672 atoms): 87 to 97 s each on one H100.", "HSE06 single point of the host alone in the dipole's cell, with a search for lower electronic states, in our DFT code (672 atoms): 83 s on one H200.", "r²SCAN relaxation of carriers that the clean core traps, in the dipole's cell, with a search for lower electronic states, in our DFT code, 8 runs (672 atoms): 875 to 9,835 s each on 32 vCPUs (AMD EPYC, AMD EPYC 9755, Intel Xeon).", "HSE06 single point of carriers that the clean core traps, in the dipole's cell, with a search for lower electronic states, in our DFT code (672 atoms): 83 s on one H200.", "HSE06 single point of carriers that the clean core traps, in the dipole's cell, with a search for lower electronic states, in our DFT code, which lacked memory, which ended unfinished, 2 runs: 1,740 to 2,451 s each on 60 vCPUs (AMD EPYC).", "HSE06 single point of carriers that the clean core traps, in the dipole's cell, with a search for lower electronic states, in our DFT code, 2 runs (672 atoms): 4,085 to 4,305 s each on 32 vCPUs (Intel Xeon).", "dielectric-dependent r²SCAN hybrid single point of the defect in the dipole's cell, with a search for lower electronic states, in our DFT code (672 atoms): 128 s on one H100.", "dielectric-dependent r²SCAN hybrid single point of the host alone in the dipole's cell, with a search for lower electronic states, in our DFT code (672 atoms): 111 s on one H100.", "r²SCAN relaxation of the host alone in the perfect supercell, with a search for lower electronic states, in our DFT code (672 atoms): 531 s on 32 vCPUs (AMD EPYC).", "r²SCAN relaxation of the defect in the perfect supercell, with a search for lower electronic states, in our DFT code, 6 runs (672 atoms): 38 to 308 s each on one H100.", "HSE06 single point of the defect in the perfect supercell, with a search for lower electronic states, in our DFT code, 3 runs (672 atoms): 82 to 121 s each on one H100.", "HSE06 single point of the host alone in the perfect supercell, with a search for lower electronic states, in our DFT code (672 atoms): 81 s on one H100.", "dielectric-dependent r²SCAN hybrid single point of the defect in the perfect supercell, with a search for lower electronic states, in our DFT code (672 atoms): 106 s on one H100.", "dielectric-dependent r²SCAN hybrid single point of the host alone in the perfect supercell, with a search for lower electronic states, in our DFT code (672 atoms): 99 s on one H200."]}